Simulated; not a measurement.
{"formula": "Pb3O4", "space_group": "P4_2/mbc", "property": "relaxed structure and ground state", "method": {"name": "BEEF-vdW", "program": "VASP 6.6.1", "in_general": "The crystal is relaxed with density functional theory in VASP, a plane-wave PAW code, using BEEF-vdW, a nonlocal van der Waals functional that was trained on molecules, solids and surfaces, with spin. DFT starts from a learned potential's guess (PET-MAD or PET-OMat) where that lies near the starting structure, and from the starting structure too where the guess goes far. A few collinear magnetic orders are tried wherever a moment survives, and the relaxation keeps the starting symmetry unless such an order lowers it. All this is at 0 K, for perfectly ordered crystals, without zero-point energy, spin–orbit coupling or a Hubbard U. VASP gives the energies, forces and stresses, and our own optimiser moves the atoms and the cell, with the stress corrected for the finite cutoff.", "caveats": ["Spin–orbit coupling, which is left out, may narrow or close this gap. In our tests on 186 insulators with lead, pooled over methods from PBE and r²SCAN to hybrids and G₀W₀, it took 0.3 eV off the gap in the median, and up to 1.4."]}, "values": {"volume_Å3_per_atom": 20.26, "density_g_per_cm3": 8.03, "formation_energy_eV_per_atom": -1.051, "band_gap_eV": 1.15, "least_direct_gap_eV": 1.2, "magnetic_order": "none"}, "structure": {"cell": {"a": 9.122, "c": 6.819}, "sites": [["Pb", "4d", 0, 0.5, 0.25], ["Pb", "8h", 0.1469, 0.1675, 0], ["O", "8g", 0.3295, 0.8295, 0.25], ["O", "8h", 0.0942, 0.6331, 0]], "relaxed_in": "BEEF-vdW", "starting_structure": "a measured one from the Crystallography Open Database", "before_relaxation": {"space_group": "P4_2/mbc", "cell": {"a": 8.811, "c": 6.563}, "sites": [["Pb", "4d", 0, 0.5, 0.25], ["Pb", "8h", 0.14, 0.163, 0], ["O", "8g", 0.329, 0.829, 0.25], ["O", "8h", 0.096, 0.637, 0]]}}, "measured": ["Measured at 293 K: a = 8.811 Å and c = 6.563 Å (Gavarri and Weigel, Journal of Solid State Chemistry, 1975; COD 9012124). The relaxed volume is 11.4% larger. In the measured cell, the relaxed fractional coordinates put every atom within 0.08 Å of its measured place."], "notes_on_the_results": {"notes": ["Relaxed Pb₃O₄: space group P4_2/mbc, 28 atoms in the primitive cell, 20.26 Å³ per atom, 8.03 g/cm³", "Neighbours: Pb1 has 6 O (2 at 2.20 and 4 at 2.26 Å) [PbO₆ octahedron, angles 82 to 99°]. Pb2 has 4 O (2 at 2.27, 1 at 2.38 and 1 at 2.85 Å) [PbO₄, all to one side, with angles of 70, 90, 98 and 148°]. O1 has 3 Pb (1 at 2.20 and 2 at 2.27 Å). O2 has 4 Pb (2 at 2.26, 1 at 2.38 and 1 at 2.85 Å). The shortest Pb–Pb distance is 3.41 Å.", "Formation energy: −1.051 eV per atom, from fcc Pb (space group Fm-3m) and O₂ molecules.", "Magnetism: no moments survive from a start with parallel spins.", "Band gap (BEEF-vdW): 1.15 eV, indirect, from M to Γ. The least direct gap is 1.20 eV, at Γ. Spin–orbit coupling, which is left out, may narrow or close this gap. In our tests on 186 insulators with lead, pooled over methods from PBE and r²SCAN to hybrids and G₀W₀, it took 0.3 eV off the gap in the median, and up to 1.4."]}, "run_times": {"this_calculation": ["VASP, BEEF-vdW single point, 2 runs (28 atoms): 2.2 min (8 k-points, spin-polarised, light settings) and 5.8 min (54 k-points) on 32 vCPUs (AMD EPYC).", "The learned potential PET-OMat, finite-difference Hessian to precondition DFT's relaxation (28 atoms): 11 s on 4 vCPUs (AMD EPYC).", "VASP, BEEF-vdW relaxation (28 atoms, 8 k-points, 3 steps): 6.2 min on 32 vCPUs (AMD EPYC).", "VASP, BEEF-vdW single point with band energies (28 atoms, 16 k-points, bands at 34 k-points): 6.0 min on 32 vCPUs (AMD EPYC).", "Together these used 11 vCPU-hours."]}}